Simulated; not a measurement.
{"formula": "BaCu2SnTe4", "space_group": "I222", "property": "dielectric response", "method": {"name": "r²SCAN perturbation theory for the field, and r²SCAN+rVV10 finite displacements for the vibrations, at 0 K", "program": "dft", "known_error": "In our tests against measurements, in r²SCAN, electronic permittivities were typically 5% off (81 crystals)."}, "notes": ["HSE06, or a U, can also open a gap in a crystal that is really a metal, and an insulator's response then doesn't apply to it.", "The remaining notes are on the crystal's structure and ground state.", "The ground state's two gaps alone don't show whether spin–orbit coupling has inverted the bands.", "r²SCAN+rVV10 puts Cu's and Ag's filled d levels too high, so such a compound's gap is typically 0.6 to 1.1 eV too narrow, and can close."], "values": {"static_permittivity": null, "electronic_permittivity": null, "ionic_permittivity": null, "refractive_index": null, "principal_refractive_indices": null, "birefringence": null, "reflectance_below_the_gap": null, "electronic_polarisability_Å3_per_formula_unit": null, "static_permittivity_tensor": null, "electronic_permittivity_tensor": null, "born_charges_e": null, "infrared_active_frequencies_cm-1": null, "permittivity_that_each_adds": null, "other_optical_frequencies_cm-1": null, "highest_polar_longitudinal_frequency_cm-1": null}, "structure": {"cell": {"a": 7.149, "b": 8.309, "c": 8.741}, "sites": [["Ba", "2a", 0, 0, 0], ["Cu", "4j", 0, 0.5, 0.1454], ["Sn", "2c", 0, 0, 0.5], ["Te", "8k", 0.2335, 0.1864, 0.3191]], "relaxed_in": "r²SCAN+rVV10", "starting_structure": "a calculated one from the Alexandria database"}, "ground_state": {"method": "r²SCAN+rVV10", "program": "dft", "energy_above_hull_meV_per_atom": 92, "magnetic_order": "none"}, "notes_on_the_results": {"notes": ["No permittivity is given. In r²SCAN+rVV10 the crystal has no gap, so it screens a steady field completely.", "The crystal has no gap in r²SCAN+rVV10, and a separate run found one of 0.54 eV in HSE06. Band gap in HSE06, with spin–orbit coupling: 0.58 eV, against 0.54 eV without it."]}}